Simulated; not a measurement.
{"formula": "InAl2P3", "space_group": "Cc", "property": "point defect", "of": {"defect": "Sn on In's site"}, "method": {"name": "HSE06 supercell at one k-point, with the atoms held where r²SCAN left them after a search in PBEsol, and corrected for its size", "program": "VASP 6.6.1, with our DFT code for the band gap and the permittivities, and pydefect 0.10.1 for the correction", "known_error": "Twenty donors' levels were 0.13 eV from measured ones on average, but the eight deeper than 0.1 eV were 0.3 off and the worst 1.2."}, "notes": ["Charges from +1 to −1 were calculated, in a supercell of 48 atoms whose images lie 10.5 Å apart. There, at one mean-value k-point, away from Γ, VASP relaxed eleven defect structures with PBEsol, and then, with r²SCAN, the best at each charge that the defect held. A relaxation stops, often at its first step in the second functional, once it is predicted to gain under 4 meV more in the first or 8 meV in the second, and that gain is counted. One that runs out of steps may have up to 50 meV left. The size correction (after Kumagai and Oba) uses a static permittivity of 10.4 to 10.5 by axis.", "Only the nearest neighbours are listed, so longer bonds may be left out.", "The remaining notes are on the crystal's structure and ground state.", "The gap in r²SCAN is typically 20 to 30% too narrow, by our tests."], "caution": "Some of these results are doubtful; see the notes after them.", "values": {"host_band_gap_eV": 2.32, "stable_charges": [1, 0], "further_charges_may_be_stable": true, "transition_levels": [{"charges": "+1/0", "above_valence_band_eV": null, "below_conduction_band_eV": null}]}, "structure": {"cell": {"a": 6.87, "b": 11.917, "c": 6.865, "beta": 109.34}, "sites": [["In", "4a", 0, 0.0863, 0], ["Al", "4a", 0.0002, 0.4172, 1], ["Al", "4a", 0.0007, 0.2535, 0.5006], ["P", "4a", 0.1067, 0.4179, 0.3672], ["P", "4a", 0.1331, 0.2609, 0.869], ["P", "4a", 0.137, 0.093, 0.3906]], "relaxed_in": "r²SCAN", "starting_structure": "a calculated one from the Alexandria database"}, "ground_state": {"method": "r²SCAN", "program": "our DFT code", "energy_above_hull_meV_per_atom": 3, "magnetic_order": "none"}, "notes_on_the_results": {"notes": ["VASP then ran HSE06 on four of the defect's structures and on the perfect cell, with the atoms held. Those are the states that were stable in r²SCAN or might become so, and the hybrid hasn't tested any other charge. The valence-band top is the perfect cell's highest level, moved by r²SCAN's step from its k-point to the true top, and the gap of 2.3 eV is HSE06's by our DFT code.", "As the Fermi level rises through the gap, the defect's charge goes from +1 to 0. (+1/0) isn't settled: at a charge of 0, the study in r²SCAN, with self-interaction taken out, traps its electron, and the hybrid binds it less than that study does, and by under 0.6 eV if at all, on a structure from that study. Whatever that state's energy, the charges +1 and −1 cross 2.24 eV above the valence-band top and 0.08 eV below the conduction-band bottom, so the donor level is at least that deep. It isn't known whether the defect can turn negative.", "Counting from the valence-band top, the study from r²SCAN's energies, in the same gap, has (+1/0) at 1.93 eV. That study's energy at a charge of 0 isn't plain r²SCAN's, whose self-interaction tends to spread a carrier. The trapped electron's energy is taken from its orbital, as calculated in the same structure without that carrier. Not all of that study's levels are settled.", "At a charge of +1, it has 4 P at 2.52 Å, where In had 4 P at 2.55 Å.", "With self-interaction taken out, the study in r²SCAN traps an electron 0.39 eV from the conduction-band bottom, at a charge of 0. Methods can differ by half an eV or more on such a carrier, even on one structure.", "These further numbers aren't settled. A state at a charge of 0 isn't counted, since a carrier is bound less than in r²SCAN with its self-interaction taken out. If it is counted, then by HSE06's own states, at +1, 0 and −1, (+1/0) lies 0.17 eV below the conduction-band bottom.", "No starting structure put a second electron into the first one's distortion, so a state with two may lie lower than any here, which would deepen its level or add one."]}, "run_times": {"this_property": ["Our DFT code, r²SCAN single point (12 atoms, 36 k-points): 9 s on 4 vCPUs (Intel Xeon 6975P-C).", "Our DFT code, HSE06 single point (12 atoms, 36 k-points): 42 s on 16 vCPUs (AMD EPYC).", "Our DFT code, r²SCAN single point with band energies (12 atoms, 80 k-points, bands at 4 k-points): 13 s on 4 vCPUs (Intel Xeon Platinum 8375C).", "Our DFT code, r²SCAN DFPT Γ-point phonons, permittivity and Born charges with their ground state (12 atoms, 4×4×4 k-mesh, 6×6×6 k-mesh for the density and further k-points of its own for the field's response): 7 s on one H100 GPU.", "pydefect, finite-size charge corrections, 16 runs: 2 to 4 s each on 4 vCPUs, summing to 35 s.", "Its runs, timed or not, include those on the perfect crystal, and the semilocal search for the defect's structures."]}}